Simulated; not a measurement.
{"formula": "Sr2In2O5", "space_group": "C2/m", "property": "Seebeck coefficient against doping and temperature", "of": {"carriers": "holes"}, "method": {"name": "Boltzmann equation at a constant relaxation time, on r²SCAN's bands with spin–orbit coupling", "program": "The DFT code and BoltzTraP2 26.3.1", "known_error": "In our only tests with gaps over 1 eV in r²SCAN, on three oxides and TiCoSb, whose gaps reach 2.2 eV, it fell short of all 14 measured coefficients, typically by a third."}, "notes": ["BoltzTraP2 interpolated the bands from 335 k-points that symmetry leaves distinct, and misses further points near the edges by about 1 meV.", "Each mass is that of one parabolic band with as many holes and the same conductivity or Seebeck coefficient.", "The values without an axis are for grains of all orientations side by side. In so low a symmetry the axes are the conductivity's principal ones, which are found anew at each doping and temperature.", "While one sign of carrier conducts, the coefficient depends on how the relaxation time changes with energy, and not on its length. The second set of values has scattering in proportion to the density of states, which in doped crystals missed measurements by more, nearly always falling short, and sometimes had the wrong sign.", "Doping only moves the Fermi level in the static crystal's bands, which is crude at 10²¹ per cm³. Phonon drag and polarons are left out, and whether the crystal can be so doped or so heated isn't calculated.", "The remaining notes are on the crystal's structure and ground state.", "The gap of an oxide of Zn, Cd, In or tetravalent Sn in r²SCAN is often half the real one."], "caution": "Some of these results are doubtful; see the notes after them.", "structure": {"cell": {"a": 11.621, "b": 4.124, "c": 6.694, "beta": 123.84}, "sites": [["Sr", "4i", 0.3756, 0, 0.7252], ["In", "4i", 0.1117, 0, 0.8079], ["O", "2a", 0, 0, 0], ["O", "4i", 0.122, 0, 0.4998], ["O", "4i", 0.3497, 0, 0.0836]], "relaxed_in": "r²SCAN", "starting_structure": "a calculated one from the Alexandria database"}, "values": {"net_doping_per_cm3": [1e+18, 1e+19, 1e+20, 1e+21], "seebeck_coefficient_microvolt_per_K": {"300 K": [680, 482, 286, 114], "600 K": [763, 564, 367, 176], "900 K": [805, 606, 408, 213]}, "seebeck_coefficient_with_scattering_by_density_of_states_microvolt_per_K": {"300 K": [628, 430, 236, 65], "600 K": [708, 510, 313, 123], "900 K": [756, 558, 360, 166]}, "seebeck_coefficient_by_axis_microvolt_per_K": {"best conducting": {"300 K": [685, 487, 291, 118], "600 K": [763, 565, 367, 175], "900 K": [799, 601, 402, 205]}, "second": {"300 K": [662, 464, 267, 96], "600 K": [753, 555, 358, 174], "900 K": [811, 612, 415, 224]}, "third": {"300 K": [699, 501, 307, 128], "600 K": [779, 581, 383, 190], "900 K": [826, 628, 430, 235]}}, "conductivity_over_relaxation_time_1e18_per_ohm_m_s": {"300 K": [0.015, 0.15, 1.5, 14], "600 K": [0.012, 0.12, 1.2, 11], "900 K": [0.0092, 0.092, 0.91, 8.4]}, "conductivity_over_relaxation_time_by_axis_1e18_per_ohm_m_s": {"best conducting": {"300 K": [0.03, 0.3, 2.9, 27], "600 K": [0.024, 0.24, 2.4, 22], "900 K": [0.018, 0.18, 1.8, 16]}, "second": {"300 K": [0.012, 0.12, 1.2, 9.2], "600 K": [0.0086, 0.086, 0.84, 7.3], "900 K": [0.0065, 0.065, 0.64, 5.9]}, "third": {"300 K": [0.0039, 0.039, 0.39, 4.0], "600 K": [0.0035, 0.035, 0.35, 3.3], "900 K": [0.0029, 0.029, 0.29, 2.8]}}, "fermi_level_below_the_valence_band_top_eV": {"300 K": [-0.14, -0.08, -0.02, 0.07], "600 K": [-0.34, -0.23, -0.1, 0.03], "900 K": [-0.57, -0.39, -0.21, -0.02]}, "conductivity_mass_in_electron_masses": {"300 K": [1.8, 1.8, 1.9, 2.1], "600 K": [2.3, 2.3, 2.4, 2.6], "900 K": [3.1, 3.1, 3.1, 3.4]}, "seebeck_mass_in_electron_masses": {"300 K": [4.2, 4.2, 4.2, 4.2], "600 K": [4.0, 4.0, 4.0, 3.9], "900 K": [3.7, 3.7, 3.7, 3.6]}, "highest_power_factor_over_relaxation_time_1e10_W_per_m_K2_s": {"300 K": 18, "600 K": 33, "900 K": 38}, "doping_at_that_power_factor_per_cm3": {"300 K": 6e+20, "600 K": 1e+21, "900 K": 1e+21}, "seebeck_coefficient_at_that_power_factor_microvolt_per_K": {"300 K": 148, "600 K": 176, "900 K": 213}, "gap_of_these_bands_eV": 2.22}, "ground_state": {"method": "r²SCAN", "program": "dft", "energy_above_hull_meV_per_atom": 87, "magnetic_order": "none"}, "notes_on_the_results": {"notes": ["The bands have a gap of 2.22 eV, against a gap of 2.22 eV without spin–orbit coupling.", "Within 0.3 eV of their top, the valence bands have maxima at the zone-boundary point k = (0.5, 0.5, −0.5) (2 valleys), at the zone-boundary point k = (0, 0, 0.5) (one valley, 0.04 eV lower), at a point near k = (1, 0.41, 0) (2 valleys, 0.14 eV lower) and at a point near k = (0.99, 0.34, −0.29) (4 valleys, 0.28 eV lower). Here k is in the reciprocal axes of the conventional cell. Valleys with a barrier of under 15 meV between them count as one.", "The highest power factor is sought among the dopings of 10¹⁷ to 10²¹ per cm³ that give the coefficient the carriers' own sign, and leave the Fermi level within 0.5 eV of the gap. At 600 and 900 K it is still rising at one of those limits.", "The remaining notes are on the crystal's structure and ground state.", "Another structure of this formula, a measured one (COD 2002271) in space group Ima2, lies 41 meV per atom below the crystal."]}, "run_times": {"this_property": ["r²SCAN+SOC single point with band energies, 3 runs (9 atoms, 72 k-points): from 15 s (bands at 247 k-points) to 17 s (bands at 82 k-points) on 16 vCPUs, summing to 48 s.", "BoltzTraP2, band interpolation and Boltzmann transport (9 atoms, 8 bands, 335 irreducible k-points): 10 s on 4 vCPUs (AMD EPYC).", "BoltzTraP2, band interpolation and search for valleys (9 atoms, 8 bands, 335 irreducible k-points): 6 s on 4 vCPUs (AMD EPYC).", "Together these used 14 vCPU-minutes."]}}